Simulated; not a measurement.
{"formula": "Zr3Au", "space_group": "Pm-3n", "property": "relaxed structure and ground state", "method": {"name": "vdW-DF2", "program": "VASP 6.6.1", "in_general": "The crystal is relaxed with density functional theory in VASP, a plane-wave PAW code, using vdW-DF2, a nonlocal van der Waals functional, with spin. DFT starts from a learned potential's guess (PET-MAD or PET-OMat) where that lies near the starting structure, and from the starting structure too where the guess goes far. A few collinear magnetic orders are tried wherever a moment survives, and the relaxation keeps the starting symmetry unless such an order lowers it. All this is at 0 K, for perfectly ordered crystals, without zero-point energy, spin–orbit coupling or a Hubbard U. VASP gives the energies, forces and stresses, and our own optimiser moves the atoms and the cell, with the stress corrected for the finite cutoff."}, "values": {"volume_Å3_per_atom": 22.54, "density_g_per_cm3": 8.67, "formation_energy_eV_per_atom": -0.299, "band_gap_eV": 0.0, "magnetic_order": "none"}, "structure": {"cell": {"a": 5.65}, "sites": [["Zr", "6c", 0.25, 0, 0.5], ["Au", "2a", 0, 0, 0]], "relaxed_in": "vdW-DF2", "starting_structure": "a measured one from the Crystallography Open Database", "before_relaxation": {"space_group": "Pm-3n", "cell": {"a": 5.486}, "sites": [["Zr", "6c", 0.25, 0, 0.5], ["Au", "2a", 0, 0, 0]]}}, "measured": ["Measured at an unlisted temperature: a = 5.486 Å (Zeitschrift für Metallkunde 53, 433, 1962; COD 1510331). The relaxed volume is 9.2% larger."], "notes_on_the_results": {"notes": ["Relaxed Zr₃Au: space group Pm-3n, 8 atoms in the primitive cell, 22.54 Å³ per atom, 8.67 g/cm³", "Neighbours: Zr has 10 Zr (2 at 2.82 and 8 at 3.46 Å) and 4 Au at 3.16 Å. Au has 12 Zr at 3.16 Å [icosahedron].", "Formation energy: −0.299 eV per atom, from hcp Zr (space group P6_3/mmc) and fcc Au (space group Fm-3m).", "Magnetism: no moments. No lower state came from starting with parallel or opposed spins.", "Band gap (vdW-DF2): none, so it is a metal. The density of states at the Fermi level, averaged over about 0.1 eV, is 1.27 per eV per atom."]}, "run_times": {"this_calculation": ["VASP, vdW-DF2 single point, 6 runs (8 atoms): from 41 s (128 k-points, light settings) to 98 s (128 k-points, spin-polarised, light settings) on 16 vCPUs (AMD EPYC), summing to 6.8 min.", "VASP, vdW-DF2 single point, 3 runs (16 atoms, spin-polarised, light settings): from 2.7 min to 5.7 min (both of those: 64 k-points) on 32 vCPUs (AMD EPYC), summing to 12 min.", "The learned potential PET-OMat, finite-difference Hessian to precondition DFT's relaxation (8 atoms): 7 s on 4 vCPUs (AMD EPYC).", "VASP, vdW-DF2 relaxation (8 atoms, 108 k-points, 3 steps): 2.0 min on 16 vCPUs (AMD EPYC).", "VASP, vdW-DF2 single point with band energies (8 atoms, 256 k-points, bands at 48 k-points): 2.5 min on 16 vCPUs (AMD EPYC).", "Together these used 9.3 vCPU-hours."]}}